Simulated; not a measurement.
{"formula": "BaSi7P10", "space_group": "P1", "property": "spin–orbit splittings at the band edges", "method": {"name": "r²SCAN with spin–orbit coupling", "program": "dft", "known_error": "In our tests on 11 semiconductors with no atom heavier than tellurium, r²SCAN's split-off energies were typically 5% under the measured ones (in Carrier and Wei, arXiv:cond-mat/0403409), while its gaps are usually too narrow, and its spin splittings have had only one test against measurement (Sakano et al., arXiv:1205.3005)."}, "notes": ["The bands, and so the gap, were made self-consistent with spin–orbit coupling, with no atom moved.", "Coordinates of k are in the reciprocal axes of the conventional cell."], "values": {"r²SCAN_gap_without_the_coupling_eV": 1.01, "r²SCAN_gap_with_the_coupling_eV": 1.01, "valence_top_at": "near k = (−0.47, 0.42, 0.46)", "conduction_bottom_at": "zone-boundary point k = (0, 0, 0.5)", "valence_spin_splitting_meV": 1, "valence_spin_splitting_coefficient_α_eV_Å": "under 0.05", "conduction_spin_splitting_meV": 0, "conduction_spin_splitting_coefficient_α_eV_Å": "under 0.05"}, "structure": {"cell": {"a": 6.217, "b": 8.159, "c": 8.205, "alpha": 106.81, "beta": 98.77, "gamma": 105.33}, "sites": [["Ba", "1a", -0.0025, 0.0012, 0.0006], ["Si", "1a", 0.0407, 0.825, 0.4482], ["Si", "1a", 0.2354, 0.586, 0.0877], ["Si", "1a", 0.4146, 0.2988, 0.7393], ["Si", "1a", 0.486, 0.6426, 0.5235], ["Si", "1a", 0.5692, 0.0114, 0.3635], ["Si", "1a", 0.665, 0.3833, 0.1721], ["Si", "1a", 0.9462, 0.4647, 0.6196], ["P", "1a", 0.1007, 0.3567, 0.818], ["P", "1a", 0.2089, 0.7265, 0.6458], ["P", "1a", 0.2783, 0.0919, 0.4573], ["P", "1a", 0.3527, 0.4328, 0.2534], ["P", "1a", 0.4492, 0.8454, 0.0838], ["P", "1a", 0.543, 0.1677, 0.9135], ["P", "1a", 0.6659, 0.5542, 0.7262], ["P", "1a", 0.7555, 0.9069, 0.5577], ["P", "1a", 0.8351, 0.2551, 0.3487], ["P", "1a", 0.9176, 0.6392, 0.1659]], "relaxed_in": "r²SCAN", "starting_structure": "a calculated one from the Open Quantum Materials Database"}, "ground_state": {"method": "r²SCAN", "program": "dft", "energy_above_hull_meV_per_atom": 0, "magnetic_order": "none"}, "notes_on_the_results": {"notes": ["Without the coupling, neither edge is a threefold level that lies clear of the other bands, so no split-off energy is given.", "Spins at the valence edge: the band's two branches lie 1.3 meV apart. The edge lies 0.077 Å⁻¹ from the zone-boundary point k = (0.5, −0.5, 0.5), where time reversal makes them meet, and under 1 meV higher than the band there. Near that point they have no splitting that is linear in k, or one with a coefficient under 0.05 eV Å.", "Spins at the conduction edge: the band's two branches lie within 1 meV of each other. Near the zone-boundary point k = (0, 0, 0.5) they have no splitting that is linear in k, or one with a coefficient under 0.05 eV Å.", "The remaining notes are on the crystal's structure and ground state.", "At its size, the gap in r²SCAN is typically 20 to 40% too narrow, by our tests, and can be under half the real one."]}, "run_times": {"this_property": ["r²SCAN+SOC single point with band energies (18 atoms, 36 k-points, with a search for the band edges): 15 min on 16 vCPUs (AMD EPYC)."]}}